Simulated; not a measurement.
{"material": "amorphous Mg₀.₆Zr₀.₄O₁.₄ on GaN", "family": "amorphous insulators on GaN and silicon carbide", "design": {"channel": "GaN", "host": "Mg", "guest": "Zr", "share": 0.4, "nitrogen": 0}, "what": "one cell of amorphous Mg₀.₆Zr₀.₄O₁.₄", "formula": "Mg28Zr19O66", "method": "Quenched from the melt with the learned potential PET-MAD, which also gave the vibrations, and relaxed with its cell in r²SCAN (our DFT code). The gap with vibrations is from one snapshot, so its difference from the gap at rest is noisy. A gap is at Γ. It passes over one filled level for every 20 anions, and up to as many empty ones that are spread over fewer than ten atoms. The optical permittivity is from r²SCAN in VASP.", "check_against_measurements": {"summary": "Barriers for holes were compared with 18 photoemission values from three groups, mostly of simple oxides on GaN. A change of insulator within one group's values was 0.63 eV off, against 1.03 eV for predicting no change, but among the metal oxides alone it was hardly better than predicting no change. Barriers for electrons failed the same check (1.6 eV off, no better than no change), and oxynitrides, the interface's own dipole and the other properties are unchecked.", "properties": {"barrier for holes": {"bar": "missed, with an error in a change of 0.63 eV, where 0.5 was allowed and predicting no change gives 1.03", "least_change_taken_as_resolved": "0.65 eV"}}, "failed": {"barrier for electrons": "an error in a change of 1.63 eV, against a bar of 0.50 and 1.60 for predicting no change"}}, "known_limit": "Against 12 measured cases on GaN and SiC, ten of this method's conduction edges were within about 0.8 eV, as often high as low. MgO's was about 3 eV too low, and that of an oxide of Al and Ti 1.5 eV too high. So a change in the barrier for electrons between insulators was no better than predicting none.", "caveats": ["By our own rule, a cell is partly crystallised if its cations' strongest Bragg peak is over half a perfect crystal's. Glassy ones have 0.15 to 0.4 of it, and some lie between.", "The hybrid's gaps of these glasses can miss those of real films by about 2 eV either way. Silica's is 9.9 eV against a measured 8.9 (Afanas'ev and Stesmans, 2000), and MgO's barriers on GaN are 2.3 eV for holes and 0.1 for electrons, against a measured 1.2 and 2.8 (Supardan and colleagues, 2019)."], "quench_ps": 14.1, "partly_crystallised": false, "density_g_cm3": 4.186, "optical_permittivity_zz": 3.728, "gap_ev": {"r2scan": 4.204, "hse06": 5.212, "dielectric_dependent_pbe0": 6.122, "dielectric_dependent_pbe0_with_vibrations": 5.92}, "cations": {"Mg": {"anions_around": 4.679, "median_bond_angstrom": 2.037}, "Zr": {"anions_around": 6.421, "median_bond_angstrom": 2.132}}, "largest_force_left_ev_angstrom": 0.029, "structure_from_learned_potential": {"lattice_angstrom": [[11.154, 0.0, 0.0], [0.0, 11.154, 0.0], [0.0, 0.0, 11.154]], "sites_fractional": [["O", 0.8807, 0.0858, 0.3009], ["O", 0.6217, 0.7373, 0.8091], ["Zr", 0.5131, 0.6613, 0.4916], ["Mg", 0.3741, 0.0399, 0.0444], ["Mg", 0.3079, 0.7625, 0.6584], ["O", 0.5392, 0.0755, 0.1013], ["O", 0.6438, 0.6225, 0.3297], ["Mg", 0.4907, 0.9761, 0.5931], ["Mg", 0.0707, 0.8725, 0.4363], ["O", 0.7915, 0.1825, 0.8894], ["Mg", 0.1757, 0.1553, 0.9548], ["O", 0.3149, 0.6171, 0.5671], ["O", 0.6499, 0.34, 0.443], ["Mg", 0.2572, 0.1022, 0.3835], ["Mg", 0.5379, 0.4455, 0.3067], ["Mg", 0.3912, 0.3787, 0.9487], ["Zr", 0.0733, 0.9983, 0.6669], ["O", 0.9472, 0.9711, 0.5246], ["Mg", 0.2229, 0.9066, 0.8845], ["O", 0.8691, 0.4238, 0.9726], ["O", 0.4935, 0.2266, 0.2906], ["O", 0.699, 0.7287, 0.5322], ["Zr", 0.8374, 0.4692, 0.1515], ["Mg", 0.5206, 0.213, 0.7991], ["O", 0.8819, 0.0101, 0.0537], ["O", 0.4212, 0.5746, 0.361], ["O", 0.905, 0.3435, 0.7125], ["Mg", 0.7327, 0.3461, 0.8787], ["O", 0.0209, 0.8404, 0.1849], ["O", 0.5085, 0.8405, 0.2871], ["O", 0.461, 0.8094, 0.5955], ["O", 0.6549, 0.0929, 0.3908], ["Zr", 0.7596, 0.0864, 0.7327], ["O", 0.2341, 0.7284, 0.1176], ["O", 0.2091, 0.067, 0.7896], ["Zr", 0.7612, 0.2395, 0.3238], ["Mg", 0.5762, 0.2698, 0.1173], ["O", 0.4818, 0.6751, 0.1128], ["O", 0.6858, 0.3944, 0.2131], ["O", 0.6562, 0.2358, 0.6673], ["O", 0.3855, 0.3364, 0.7706], ["O", 0.4006, 0.3347, 0.5036], ["Mg", 0.3451, 0.2715, 0.189], ["Zr", 0.6378, 0.7523, 0.1955], ["O", 0.4528, 0.4064, 0.1377], ["O", 0.7191, 0.592, 0.0421], ["O", 0.8392, 0.509, 0.4921], ["Zr", 0.7314, 0.805, 0.6925], ["Zr", 0.8335, 0.592, 0.8923], ["Mg", 0.059, 0.4278, 0.6886], ["Zr", 0.7827, 0.3725, 0.5875], ["O", 0.0803, 0.5939, 0.6266], ["Zr", 0.1591, 0.639, 0.4658], ["O", 0.16, 0.1233, 0.5523], ["O", 0.1921, 0.9926, 0.0342], ["O", 0.1179, 0.008, 0.3362], ["O", 0.0223, 0.5339, 0.8392], ["Mg", 0.3707, 0.4587, 0.6336], ["Mg", 0.7798, 0.9741, 0.4406], ["O", 0.7914, 0.9281, 0.8238], ["Mg", 0.9596, 0.2321, 0.8428], ["O", 0.5955, 0.0487, 0.853], ["O", 0.1432, 0.4953, 0.3716], ["Zr", 0.184, 0.9037, 0.1974], ["O", 0.2102, 0.2642, 0.3045], ["O", 0.1321, 0.2961, 0.8206], ["O", 0.0366, 0.2436, 0.0182], ["O", 0.2242, 0.7778, 0.3526], ["O", 0.9154, 0.3222, 0.2421], ["Zr", 0.0603, 0.7037, 0.7635], ["O", 0.248, 0.4997, 0.9771], ["Mg", 0.998, 0.1211, 0.4313], ["Mg", 0.881, 0.9323, 0.2113], ["Mg", 0.5562, 0.5209, 0.0517], ["Zr", 0.0895, 0.4227, 0.9668], ["O", 0.9413, 0.0999, 0.7304], ["O", 0.2005, 0.3718, 0.6045], ["Mg", 0.9254, 0.8868, 0.9379], ["Zr", 0.3404, 0.673, 0.9767], ["O", 0.041, 0.494, 0.1267], ["Mg", 0.3628, 0.7001, 0.2527], ["O", 0.953, 0.7135, 0.9678], ["Mg", 0.0804, 0.3811, 0.2584], ["O", 0.8737, 0.7047, 0.7393], ["O", 0.054, 0.8852, 0.8179], ["O", 0.1492, 0.8315, 0.6066], ["Mg", 0.9225, 0.1698, 0.1312], ["Zr", 0.509, 0.0296, 0.281], ["O", 0.8737, 0.6238, 0.2302], ["Mg", 0.573, 0.5704, 0.7753], ["O", 0.3902, 0.8668, 0.947], ["O", 0.241, 0.7285, 0.8231], ["Zr", 0.8229, 0.6624, 0.4054], ["O", 0.3274, 0.2156, 0.0185], ["O", 0.5744, 0.3185, 0.9426], ["O", 0.4246, 0.0568, 0.4459], ["O", 0.3345, 0.0272, 0.2244], ["Zr", 0.2639, 0.2231, 0.691], ["O", 0.9901, 0.7206, 0.4352], ["O", 0.8646, 0.2434, 0.4818], ["O", 0.6823, 0.9699, 0.6059], ["Mg", 0.2469, 0.3728, 0.4361], ["Mg", 0.5604, 0.8687, 0.9112], ["Mg", 0.0299, 0.6758, 0.1322], ["O", 0.6696, 0.8744, 0.0561], ["O", 0.4618, 0.5553, 0.905], ["O", 0.5328, 0.536, 0.6124], ["Zr", 0.5239, 0.2146, 0.4987], ["O", 0.7262, 0.4914, 0.7795], ["O", 0.7388, 0.1856, 0.1361], ["O", 0.4347, 0.1324, 0.6591], ["O", 0.7659, 0.8434, 0.31], ["Zr", 0.7062, 0.0566, 0.0104]]}, "structure_after_r2scan": {"lattice_angstrom": [[11.123, -0.013, 0.014], [-0.013, 11.132, 0.175], [0.014, 0.175, 11.12]], "sites_fractional": [["O", 0.8789, 0.0859, 0.3033], ["O", 0.6433, 0.7223, 0.8234], ["Zr", 0.5168, 0.6646, 0.4882], ["Mg", 0.3759, 0.0406, 0.0462], ["Mg", 0.3111, 0.7615, 0.6621], ["O", 0.5389, 0.072, 0.1065], ["O", 0.6466, 0.6191, 0.3345], ["Mg", 0.4902, 0.9736, 0.603], ["Mg", 0.0744, 0.8733, 0.4469], ["O", 0.7917, 0.1827, 0.8881], ["Mg", 0.1767, 0.1578, 0.9544], ["O", 0.3213, 0.6235, 0.5654], ["O", 0.6457, 0.3391, 0.4403], ["Mg", 0.254, 0.0975, 0.3831], ["Mg", 0.5387, 0.4465, 0.3103], ["Mg", 0.3906, 0.3792, 0.9459], ["Zr", 0.0741, 0.001, 0.6701], ["O", 0.9467, 0.9694, 0.5292], ["Mg", 0.226, 0.9074, 0.885], ["O", 0.86, 0.4313, 0.9748], ["O", 0.487, 0.2207, 0.2921], ["O", 0.7032, 0.7332, 0.529], ["Zr", 0.8349, 0.4742, 0.1511], ["Mg", 0.5201, 0.2126, 0.7985], ["O", 0.8795, 0.0148, 0.0549], ["O", 0.4219, 0.5738, 0.3635], ["O", 0.9043, 0.3435, 0.7092], ["Mg", 0.7322, 0.3458, 0.8823], ["O", 0.0202, 0.8426, 0.1661], ["O", 0.5113, 0.8323, 0.2933], ["O", 0.4756, 0.8036, 0.6156], ["O", 0.6518, 0.0908, 0.3904], ["Zr", 0.7592, 0.0859, 0.7337], ["O", 0.2354, 0.7269, 0.1187], ["O", 0.2095, 0.0712, 0.7891], ["Zr", 0.7584, 0.2395, 0.3236], ["Mg", 0.5721, 0.269, 0.1196], ["O", 0.4844, 0.6767, 0.113], ["O", 0.6825, 0.3952, 0.2107], ["O", 0.6535, 0.2342, 0.6655], ["O", 0.3861, 0.3379, 0.767], ["O", 0.3969, 0.3295, 0.5024], ["Mg", 0.3419, 0.2712, 0.1888], ["Zr", 0.6445, 0.7473, 0.1937], ["O", 0.4502, 0.4067, 0.1388], ["O", 0.7151, 0.5998, 0.0478], ["O", 0.8439, 0.5074, 0.4896], ["Zr", 0.7291, 0.8066, 0.6899], ["Zr", 0.8195, 0.6015, 0.8877], ["Mg", 0.0573, 0.4328, 0.6856], ["Zr", 0.7792, 0.3715, 0.5868], ["O", 0.0862, 0.6013, 0.6266], ["Zr", 0.1641, 0.6365, 0.4629], ["O", 0.1595, 0.1265, 0.5484], ["O", 0.1984, 0.993, 0.0328], ["O", 0.1127, 0.0039, 0.3333], ["O", 0.0171, 0.5343, 0.8347], ["Mg", 0.373, 0.4596, 0.6253], ["Mg", 0.7798, 0.9738, 0.4402], ["O", 0.7922, 0.9245, 0.8218], ["Mg", 0.9605, 0.2314, 0.8393], ["O", 0.5966, 0.0464, 0.8543], ["O", 0.1452, 0.4968, 0.3665], ["Zr", 0.183, 0.9007, 0.1978], ["O", 0.2054, 0.2625, 0.3025], ["O", 0.1325, 0.2997, 0.8179], ["O", 0.0349, 0.245, 0.017], ["O", 0.2288, 0.7791, 0.3523], ["O", 0.9128, 0.3237, 0.2427], ["Zr", 0.0586, 0.7058, 0.7655], ["O", 0.2448, 0.4976, 0.9771], ["Mg", 0.9957, 0.1222, 0.4325], ["Mg", 0.887, 0.9348, 0.2147], ["Mg", 0.5548, 0.5224, 0.0541], ["Zr", 0.085, 0.4247, 0.964], ["O", 0.9416, 0.1004, 0.7312], ["O", 0.1991, 0.3783, 0.5996], ["Mg", 0.9261, 0.8882, 0.9443], ["Zr", 0.3401, 0.6715, 0.9783], ["O", 0.037, 0.4956, 0.1236], ["Mg", 0.3676, 0.7019, 0.2523], ["O", 0.9497, 0.7099, 0.9615], ["Mg", 0.0778, 0.3836, 0.2573], ["O", 0.8749, 0.7096, 0.7298], ["O", 0.0555, 0.8866, 0.8226], ["O", 0.1547, 0.839, 0.6101], ["Mg", 0.9192, 0.1736, 0.1313], ["Zr", 0.5067, 0.0219, 0.2868], ["O", 0.8708, 0.6294, 0.2283], ["Mg", 0.571, 0.5666, 0.7716], ["O", 0.3942, 0.8619, 0.943], ["O", 0.2401, 0.7278, 0.8262], ["Zr", 0.8273, 0.6647, 0.4059], ["O", 0.3279, 0.2161, 0.0193], ["O", 0.5722, 0.3136, 0.9423], ["O", 0.4218, 0.0482, 0.4511], ["O", 0.3332, 0.0219, 0.2276], ["Zr", 0.264, 0.227, 0.6873], ["O", 0.9968, 0.7217, 0.4291], ["O", 0.8593, 0.2404, 0.4833], ["O", 0.6801, 0.9738, 0.6071], ["Mg", 0.2446, 0.3689, 0.4319], ["Mg", 0.5668, 0.8612, 0.9137], ["Mg", 0.0284, 0.6757, 0.1277], ["O", 0.6724, 0.8739, 0.0573], ["O", 0.4617, 0.5557, 0.9049], ["O", 0.5385, 0.5333, 0.6063], ["Zr", 0.5214, 0.2097, 0.4978], ["O", 0.7257, 0.4891, 0.7765], ["O", 0.736, 0.1878, 0.1371], ["O", 0.433, 0.1313, 0.6611], ["O", 0.768, 0.8436, 0.3093], ["Zr", 0.7038, 0.0596, 0.0134]]}, "run_times": ["r²SCAN and HSE06 on the channel's crystal in our DFT code (4 atoms): 11 s on 16 vCPUs (Intel Xeon).", "melt, quench and vibrations of the glass with PET-MAD, 6 runs (113 atoms): 1,947 to 2,046 s each on 4 vCPUs (AMD EPYC).", "r²SCAN relaxation of the glass in our DFT code, 6 runs (113 atoms): 136 to 338 s each on 16 vCPUs (AMD EPYC, Intel Xeon).", "levels of the glass in our DFT code, once with HSE06 and twice with dielectric-dependent PBE0, 6 runs (113 atoms): 216 to 600 s each on 16 vCPUs (AMD EPYC, Intel Xeon).", "melt and quench of the insulator on the channel with PET-MAD, 10 runs (297 atoms): 811 to 1,640 s each on 16 vCPUs (AMD EPYC, Intel Xeon).", "r²SCAN relaxation of the stack in our DFT code, 10 runs (387 atoms): 334 to 731 s each on 16 vCPUs (AMD EPYC)."]}